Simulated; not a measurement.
{"formula": "Ca2Ni4GeP3", "space_group": "P-4m2", "property": "plasma frequency and Fermi velocity", "method": {"name": "r²SCAN", "program": "The DFT code and BoltzTraP2 26.3.1", "known_error": "In our tests on 28 metals, its plasma frequencies missed the measured ones by 13% in the median and were mostly too high, most of all in the magnets Fe and FeSn, at 1.7 and 2.6 times the measured."}, "notes": ["BoltzTraP2 interpolated the bands from 858 irreducible k-points. The sums over the Fermi surface are at 300 K, without spin–orbit coupling. The plasma frequency is Drude's, unscreened. All electrons are taken to have one mean free path λ, which isn't calculated. Correlations that make electrons heavier are left out."], "structure": {"cell": {"a": 3.939, "c": 9.428}, "sites": [["Ca", "2g", 0, 0.5, 0.2451], ["Ni", "1a", 0, 0, 0], ["Ni", "1b", 0.5, 0.5, 0], ["Ni", "2g", 0, 0.5, 0.6309], ["Ge", "1c", 0.5, 0.5, 0.5], ["P", "1d", 0, 0, 0.5], ["P", "2g", 0, 0.5, 0.8721]], "relaxed_in": "r²SCAN", "starting_structure": "a calculated one from the Alexandria database"}, "values": {"plasma_frequency_eV": 4.64, "rms_fermi_velocity_1e5_m_per_s": 4.74, "resistivity_times_mean_free_path_1e-16_ohm_m2": 11.2, "lowest_plasma_frequency_eV": 3.97, "highest_plasma_frequency_eV": 4.94, "resistivity_times_mean_free_path_along_best_axis_1e-16_ohm_m2": 9.93, "resistivity_times_mean_free_path_along_worst_axis_1e-16_ohm_m2": 15.1}, "ground_state": {"method": "r²SCAN", "program": "dft", "energy_above_hull_meV_per_atom": 38, "magnetic_order": "none"}, "notes_on_the_results": {"notes": ["The plasma frequency is 4.94 eV in the ab plane and 3.97 along c, with a root mean square of 4.64. On their own k-mesh, these sums have 0.54 states per eV and atom at the Fermi level.", "The resistivity times λ is 9.93 × 10⁻¹⁶ Ω m² in the ab plane and 15.1 along c, with a harmonic mean of 11.2."]}, "run_times": {"this_property": ["r²SCAN single point with band energies (10 atoms, 294 k-points, bands at 60 k-points): 48 s on 4 vCPUs (Intel Xeon).", "r²SCAN single point with band energies, 6 runs (10 atoms, 294 k-points): from 12 s (bands at 147 k-points) to 22 s (bands at 858 k-points) on 16 vCPUs (AMD EPYC), summing to 99 s.", "BoltzTraP2, band interpolation and Boltzmann transport, 4 runs (10 atoms): from 5 s (6 bands, 60 irreducible k-points) to 8 s (6 bands, 858 irreducible k-points) on 4 vCPUs (AMD EPYC), summing to 26 s.", "Together these used 31 vCPU-minutes."]}}